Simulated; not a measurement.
{"formula": "BiPdSe", "space_group": "P2_13", "property": "surface energy and work function", "of": {"face": "(1 0 0)", "termination": "BiSe, with Pd at 0.73 Å beneath it as cut"}, "method": {"name": "r²SCAN on a slab", "program": "dft", "known_error": "In our r²SCAN tests, work functions were 0.2 eV too low on average and up to 0.7 (37 faces of 16 crystals), and five elements' mean surface energies within 21% of measurement; compounds' are untested."}, "notes": ["The surface stress is rough: in our test on one face of a metal, it went from 0.8 to 1.9 N/m with the mesh and the thickness.", "The cut breaks 4.7 Bi–Pd (2.75 Å) and 4.7 Pd–Se (2.65 Å) bonds per nm², for the two new faces together.", "The slab is bare and stoichiometric. A learned potential (PET-OMat) chose its cut and starting positions, from which r²SCAN relaxed it. A reconstruction may have been missed, and no other thickness was tried.", "The values leave out spin–orbit coupling."], "values": {"surface_energy_J_per_m2": 0.51, "work_function_eV": 4.58, "tensile_surface_stress_averaged_over_directions_N_per_m": 1.2, "outer_atoms_move_out_from_slab_middle_A": {"Se": -0.04, "Bi": -0.04}}, "structure": {"cell": {"a": 6.497}, "sites": [["Bi", "4a", 0.3719, 0.3719, 0.3719], ["Pd", "4a", 0.0105, 0.0105, 0.0105], ["Se", "4a", 0.6184, 0.6184, 0.6184]], "relaxed_in": "r²SCAN", "starting_structure": "a calculated one from the Materials Project", "slab": {"atoms": 24, "thickness_A": 13.0, "surface_cell": {"a": 6.5, "b": 6.5, "gamma": 90.0}}}, "ground_state": {"method": "r²SCAN", "program": "dft", "energy_above_hull_meV_per_atom": 0, "magnetic_order": "none"}, "run_times": {"this_property": ["The learned potential PET-OMat, first guess at the structure, which DFT may not use (12 atoms): 9 s on 4 vCPUs (AMD EPYC).", "The learned potential PET-OMat, screening and relaxations of candidate slabs, 3 runs (at most 112 atoms): from 78 s (1 face) to 4.2 min (7 faces) on 16 vCPUs, summing to 7.0 min.", "r²SCAN relaxation in a fixed cell, 4 runs (cell with vacuum): from 53 s (36 atoms, 16 k-points, 7 steps) to 5.8 min (72 atoms, 12 k-points, 6 steps) on 16 vCPUs (AMD EPYC), summing to 10 min.", "r²SCAN single point, 7 runs: from 37 s (12 atoms, 810 k-points) to 4.1 min (72 atoms, 24 k-points, cell with vacuum) on 16 vCPUs (AMD EPYC), summing to 12 min.", "r²SCAN single point (12 atoms, 648 k-points): 78 s on 4 vCPUs (AMD EPYC).", "Together these used 7.7 vCPU-hours.", "These runs were for 4 cuts of its faces together."]}}